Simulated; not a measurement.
{"formula": "MnBr2·4H2O", "space_group": "P2_1/c", "property": "electric field gradients and quadrupole couplings", "method": {"name": "r²SCAN+U+rVV10 (U = 1.7 eV on Mn)", "program": "dft", "known_error": "In our tests on 74 crystals, none a known magnet or with a U, 83 quadrupole couplings lay typically 10% from the measured ones, but small ones can be far off, and in four salts with nearly degenerate d orbitals Fe's Mössbauer splittings were mostly 1.6 to 3 times too large."}, "notes": ["The gradients are for atoms at rest. Vzz is the tensor's principal value of largest size. A coupling is the size of eQVzz/h, for the isotope's tabulated quadrupole moment Q (Stone, IAEA, INDC(NDS)-0833, 2021). A site's number counts its element's sites in the structure's order.", "The gradients are those of the magnetic state, whose order, uneven filling of the orbitals or slight distortion can give a site a gradient or an asymmetry that the structure's symmetry forbids. Where it makes a site's atoms differ, the largest is given. An NQR line leaves out the hyperfine field of that order, which would split it.", "Our tests had no ²H. Where water or a CH₃, NH₃ or NH₄ group turns, a measured coupling is an average, and can be far smaller.", "The remaining notes are on the crystal's structure and ground state.", "In our tests on oxides of divalent Mn or Ni, the gap in r²SCAN with a U was mostly too narrow, by up to 1.8 eV.", "r²SCAN+U+rVV10 can choose the wrong magnetic order, or give one to a crystal that really has none."], "caution": "Some of these results are doubtful; see the notes after them.", "structure": {"cell": {"a": 6.191, "b": 9.553, "c": 12.158, "beta": 110.39}, "sites": [["Mn", "4e", 0.2525, 0.1603, 0.2383], ["O", "4e", 0.0413, 0.6134, 0.1994], ["O", "4e", 0.168, 0.5325, 0.6401], ["O", "4e", 0.4767, 0.7235, 0.3309], ["O", "4e", 0.4873, 0.0211, 0.3666], ["H", "4e", -0.0087, 0.1495, 0.3804], ["H", "4e", 0.0133, 0.5695, 0.6023], ["H", "4e", 0.0615, 0.513, 0.1906], ["H", "4e", 0.2713, 0.5787, 0.6067], ["H", "4e", 0.3208, 0.6877, 0.2888], ["H", "4e", 0.3796, 0.5463, 0.0658], ["H", "4e", 0.4883, 0.1956, 0.087], ["H", "4e", 0.4904, 0.5798, 0.8539], ["Br", "4e", 0.0363, 0.6901, 0.9375], ["Br", "4e", 0.355, 0.1349, 0.8923]], "relaxed_in": "r²SCAN+U+rVV10 (U = 1.7 eV on Mn)", "starting_structure": "a measured one from the Crystallography Open Database"}, "values": {"sites": {"Mn": {"Vzz_1e21_V_per_m2": 0.68, "asymmetry": 0.81, "isotope": "55Mn", "quadrupole_coupling_size_MHz": 5.46, "highest_NQR_line_MHz": 1.49}, "O1": {"Vzz_1e21_V_per_m2": -12.6, "asymmetry": 0.81, "isotope": "17O", "quadrupole_coupling_size_MHz": 7.82, "highest_NQR_line_MHz": 2.13}, "O2": {"Vzz_1e21_V_per_m2": -15.3, "asymmetry": 0.67, "isotope": "17O", "quadrupole_coupling_size_MHz": 9.45, "highest_NQR_line_MHz": 2.64}, "O3": {"Vzz_1e21_V_per_m2": -12.6, "asymmetry": 0.8, "isotope": "17O", "quadrupole_coupling_size_MHz": 7.77, "highest_NQR_line_MHz": 2.13}, "O4": {"Vzz_1e21_V_per_m2": -15.4, "asymmetry": 0.68, "isotope": "17O", "quadrupole_coupling_size_MHz": 9.53, "highest_NQR_line_MHz": 2.66}, "H1": {"Vzz_1e21_V_per_m2": 3.5, "asymmetry": 0.11, "isotope": "2H", "quadrupole_coupling_size_MHz": 0.242, "highest_NQR_line_MHz": 0.188}, "H2": {"Vzz_1e21_V_per_m2": 3.85, "asymmetry": 0.12, "isotope": "2H", "quadrupole_coupling_size_MHz": 0.266, "highest_NQR_line_MHz": 0.208}, "H3": {"Vzz_1e21_V_per_m2": 3.68, "asymmetry": 0.1, "isotope": "2H", "quadrupole_coupling_size_MHz": 0.254, "highest_NQR_line_MHz": 0.197}, "H4": {"Vzz_1e21_V_per_m2": 3.8, "asymmetry": 0.12, "isotope": "2H", "quadrupole_coupling_size_MHz": 0.263, "highest_NQR_line_MHz": 0.205}, "H5": {"Vzz_1e21_V_per_m2": 3.35, "asymmetry": 0.12, "isotope": "2H", "quadrupole_coupling_size_MHz": 0.232, "highest_NQR_line_MHz": 0.181}, "H6": {"Vzz_1e21_V_per_m2": 4.02, "asymmetry": 0.12, "isotope": "2H", "quadrupole_coupling_size_MHz": 0.278, "highest_NQR_line_MHz": 0.217}, "H7": {"Vzz_1e21_V_per_m2": 3.54, "asymmetry": 0.1, "isotope": "2H", "quadrupole_coupling_size_MHz": 0.244, "highest_NQR_line_MHz": 0.19}, "H8": {"Vzz_1e21_V_per_m2": 3.57, "asymmetry": 0.14, "isotope": "2H", "quadrupole_coupling_size_MHz": 0.246, "highest_NQR_line_MHz": 0.194}, "Br1": {"Vzz_1e21_V_per_m2": 11.2, "asymmetry": 0.44, "Vzz_axis": "at 44° to the line to its nearest atom, an H", "isotope": "79Br", "quadrupole_coupling_size_MHz": 83.4, "highest_NQR_line_MHz": 43.1}, "Br2": {"Vzz_1e21_V_per_m2": 7.62, "asymmetry": 0.61, "Vzz_axis": "at 53° to the line to its nearest atom, an H", "isotope": "79Br", "quadrupole_coupling_size_MHz": 56.9, "highest_NQR_line_MHz": 30.1}}}, "ground_state": {"method": "r²SCAN+U+rVV10", "program": "dft", "energy_above_hull_meV_per_atom": 0, "magnetic_order": "antiferromagnetic", "kind_of_order_is_decided_in_this_method": false}, "notes_on_the_results": {"notes": ["By Löwdin's projections, Br1's p orbital along the axis of Vzz holds 1.83 electrons, and the two across it 1.92 each on average; Br2's p orbital along the axis of Vzz holds 1.84 electrons, and the two across it 1.89 each on average. These counts move charge from anions to cations, so they compare only between sites with like neighbours, and to about 0.03 electron. In our tests an imbalance of under 0.2 electron followed the gradient poorly.", "Where the asymmetry is near 1, Vzz's sign and axis say little.", "The remaining notes are on the crystal's structure and ground state.", "Its volume ends 6% smaller than in the measured structure from which it began. The calculation leaves out thermal and zero-point expansion.", "The magnetic order is undecided, since the lowest states are too close to rank with confidence.", "The gap depends on the order: in r²SCAN+U+rVV10 and on the same k-points, another state, with a net moment of 2.5 μB per formula unit, has a gap that is 0.22 eV narrower."]}, "run_times": {"this_property": ["r²SCAN+U+rVV10 single point with electric field gradients (60 atoms, 60 k-points, spin-polarised): 6.8 min on 16 vCPUs (Intel Xeon).", "r²SCAN+U+rVV10 single point (60 atoms, 60 k-points, spin-polarised): 79 s on 16 vCPUs (AMD EPYC).", "Together these used 2.2 vCPU-hours."]}}